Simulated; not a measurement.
{"formula": "C5H3CdN5O2", "space_group": "P2_1/c", "property": "spin–orbit splittings at the band edges", "method": {"name": "r²SCAN with spin–orbit coupling", "program": "dft", "known_error": "In our tests on 11 semiconductors with no atom heavier than tellurium, r²SCAN's split-off energies were typically 5% under the measured ones (in Carrier and Wei, arXiv:cond-mat/0403409), while its gaps are usually too narrow, and its spin splittings have had only one test against measurement (Sakano et al., arXiv:1205.3005)."}, "notes": ["The bands, and so the gap, were made self-consistent with spin–orbit coupling, with no atom moved.", "The crystal has an inversion, which with time reversal keeps every level twofold, so no band's spins are split.", "Coordinates of k are in the reciprocal axes of the conventional cell.", "The remaining notes are on the crystal's structure and ground state.", "r²SCAN makes azides too stable beside N₂. So an azide can seem stable though the real one would release energy by giving off N₂.", "The gap in r²SCAN+rVV10 is typically 20 to 30% too narrow, by our tests."], "structure": {"cell": {"a": 11.519, "b": 10.016, "c": 6.467, "beta": 99.39}, "sites": [["Cd", "4e", 0.0823, 0.1348, 0.1465], ["C", "4e", 0.1104, 0.6676, 0.7584], ["C", "4e", 0.235, 0.6237, 0.7553], ["C", "4e", 0.3302, 0.7091, 0.815], ["C", "4e", 0.3612, 0.0408, 0.1885], ["C", "4e", 0.4555, 0.5448, 0.7515], ["O", "4e", 0.0279, 0.5855, 0.6955], ["O", "4e", 0.097, 0.7166, 0.322], ["N", "4e", 0.1589, 0.194, 0.4897], ["N", "4e", 0.2079, 0.1083, 0.6017], ["N", "4e", 0.2514, 0, 0.19], ["N", "4e", 0.2556, 0.0256, 0.7053], ["N", "4e", 0.4406, 0.6699, 0.8135], ["H", "4e", 0.3149, 0.6891, 0.3602], ["H", "4e", 0.3744, 0.1419, 0.1368], ["H", "4e", 0.4547, 0.0118, 0.7481]], "relaxed_in": "r²SCAN+rVV10", "starting_structure": "a measured one from the Crystallography Open Database"}, "values": {"r²SCAN_gap_without_the_coupling_eV": 2.55, "r²SCAN_gap_with_the_coupling_eV": 2.55, "valence_top_at": "Γ", "conduction_bottom_at": "near k = (0.19, 0, 0.23)", "valence_spin_splitting_meV": 0, "valence_spin_splitting_coefficient_α_eV_Å": 0, "conduction_spin_splitting_meV": 0, "conduction_spin_splitting_coefficient_α_eV_Å": 0}, "ground_state": {"method": "r²SCAN+rVV10", "program": "dft", "energy_above_hull_meV_per_atom": 284, "magnetic_order": "none"}, "notes_on_the_results": {"notes": ["Without the coupling, neither edge is a threefold level that lies clear of the other bands, so no split-off energy is given."]}, "run_times": {"this_property": ["r²SCAN single point, 2 runs (64 atoms): 11 s (16 k-points) and 23 s (60 k-points) on 16 vCPUs (AMD EPYC).", "r²SCAN single point with band energies, 3 runs (64 atoms, 16 k-points): from 16 s (bands at 11 k-points) to 19 s (bands at 17 k-points) on 16 vCPUs (AMD EPYC), summing to 53 s.", "r²SCAN+SOC single point with band energies (64 atoms, 16 k-points, with a search for the band edges over many further k-points): 46 s on 16 vCPUs (AMD EPYC).", "Together these used 35 vCPU-minutes."]}}